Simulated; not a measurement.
{"formula": "RuIrBi6", "space_group": "C2/m", "property": "relaxed structure and formation energy", "method": {"name": "r²SCAN+rVV10", "program": "dft"}, "notes": ["A learned potential took the relaxation's first steps, and DFT finished it. No distortion of lower symmetry was looked for, except any that an order of spins or orbitals brings, so the crystal may be unstable against one.", "The hull is built from a list of measured and predicted phases of these elements, in the same method. Most of those were relaxed by a learned potential and then loosely by DFT, which in a few left the potential's cell as it was.", "In our tests the cohesive energies of 22 transition metals missed by 0.4 eV per atom on average, and a compound carries its elements' errors in proportion.", "Without spin–orbit coupling, which lowers free atoms of Tl, Pb, Bi and Po, the cohesive energy is too high.", "The states at the Fermi level are averaged over about 0.1 eV.", "A label such as Bi1 counts that element's sites, in the structure's order.", "The formation energy is relative to hcp Ru, fcc Ir and rhombohedral Bi.", "Our list of phases has no other structure of this formula, so none was compared."], "caution": "Some of these results are doubtful; see the notes after them.", "structure": {"cell": {"a": 13.631, "b": 9.671, "c": 9.663, "beta": 134.78}, "sites": [["Ru", "4e", 0.25, 0.25, 0], ["Ir", "4f", 0.25, 0.25, 0.5], ["Bi", "4i", 0.16, 0, 0.5035], ["Bi", "4i", 0.17, 0, 0.8294], ["Bi", "8j", 0.0016, 0.3423, 0.6664], ["Bi", "8j", 0.1575, 0.1657, 0.1567]], "relaxed_in": "r²SCAN+rVV10", "before_relaxation": {"source": "a calculated one from the Alexandria database", "space_group": "C2/m", "cell": {"a": 13.813, "b": 9.792, "c": 9.788, "beta": 134.83}, "sites": [["Ru", "4e", 0.25, 0.25, 0], ["Ir", "4f", 0.25, 0.25, 0.5], ["Bi", "4i", 0.1611, 0, 0.5045], ["Bi", "4i", 0.1708, 0, 0.8311], ["Bi", "8j", 0.0016, 0.3415, 0.6673], ["Bi", "8j", 0.1583, 0.166, 0.1574]]}}, "values": {"formation_energy_eV_per_atom": 0.041, "energy_above_hull_meV_per_atom": 68, "cohesive_energy_eV_per_atom": 3.66, "band_gap_eV": 0.0, "states_at_fermi_level_per_eV_per_atom": 0.89, "unenhanced_sommerfeld_coefficient_mJ_per_K2_per_mol_of_atoms": 2.09, "density_g_per_cm3": 11.36, "volume_Å3_per_atom": 28.26, "magnetic_order": "none", "formation_energy_with_spin_orbit_eV_per_atom": 0.086, "band_gap_with_spin_orbit_eV": 0.0, "states_at_fermi_level_with_spin_orbit_per_eV_per_atom": 0.59, "dimensions_of_bonding": 3, "is_polar": false, "nearest_neighbours_Å": {"Ru–Bi": 2.69, "Ir–Bi": 2.71}, "neighbours": {"Ru": "6 Bi (4 at 2.69 and 2 at 2.70 Å) [octahedron, angles 85 to 95°]", "Ir": "6 Bi (2 at 2.71 and 4 at 2.72 Å) [octahedron, angles 85 to 95°]", "Bi1": "2 Ir at 2.72 Å (125° apart) and 2 Bi at 3.06 and 3.19 Å", "Bi2": "2 Ru at 2.69 Å (128° apart) and 2 Bi at 3.06 and 3.19 Å", "Bi3": "1 Ru at 2.70 Å, 1 Ir at 2.72 Å (Ru–Bi–Ir 127°) and 2 Bi at 3.05 and 3.19 Å", "Bi4": "1 Ru at 2.69 Å, 1 Ir at 2.71 Å (Ru–Bi–Ir 127°) and 2 Bi at 3.05 and 3.20 Å"}, "lowest_mixture_of_other_formulas": [{"formula": "Bi", "share_of_atoms": 0.5}, {"formula": "IrBi3", "space_group": "Im-3", "share_of_atoms": 0.333, "formation_energy_eV_per_atom": -0.052, "structure_is_by_analogy": true}, {"formula": "Ru3Ir", "space_group": "P6_3/mmc", "share_of_atoms": 0.167, "formation_energy_eV_per_atom": -0.058, "structure_is_from": "the Materials Project"}], "energy_above_that_mixture_meV_per_atom": 68}, "notes_on_the_results": {"notes": ["The values with spin–orbit coupling rest on a further run, with no atom moved. All the others leave it out. In our tests on four compounds of Pb, formation energies lay 0.12 eV per atom below measured enthalpies on average without the coupling, and 0.03 below with it. The coupling's change in the states at the Fermi level is only rough, above all near a band's edge, since its tetrahedra aren't corrected for the bands' curvature.", "No lower state came from starting with parallel or opposed spins.", "Spin–orbit coupling's change in the states at the Fermi level is so large that it may come from a sharp peak in the density of states, and is then unreliable."], "on_the_method": {"known_error": "On compounds with a large volume per atom in our tests, it missed measured formation enthalpies by 0.06 eV per atom and volumes by 1.7% on average. Its competing phases and elements may have used any of our builds. Put on one zero, their energies agreed within 0.13 meV per atom in nine of ten, but about one magnetic run in fifty ended in another state."}}, "run_times": {"relaxation_and_ground_state": ["The learned potential PET-MAD, first guess at the structure, which DFT may not use (16 atoms): 15 s on 4 vCPUs (AMD EPYC).", "r²SCAN+rVV10 single point, 12 runs: from 10 s (16 atoms, 96 k-points, light settings) to 57 s (32 atoms, 50 k-points, spin-polarised, light settings) on 16 vCPUs, summing to 5.6 min.", "r²SCAN+rVV10 relaxation (16 atoms, 105 k-points, 5 steps): 53 s on 16 vCPUs (Intel Xeon).", "r²SCAN+rVV10 single point with band energies (16 atoms, 105 k-points, bands at 171 k-points): 52 s on 16 vCPUs (Intel Xeon).", "r²SCAN+rVV10 single point with density of states (16 atoms, 45 k-points, 360-point k-mesh for the density of states): 27 s on 16 vCPUs (Intel Xeon).", "r²SCAN+rVV10+SOC single point with density of states (16 atoms, 45 k-points, 360-point k-mesh for the density of states): 74 s on 16 vCPUs (Intel Xeon).", "Together these used 2.4 vCPU-hours."]}}